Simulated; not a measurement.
{"formula": "RbLaPuCl6", "space_group": "P-31c", "property": "magnetic ground state among collinear orders", "method": {"name": "r²SCAN+U (U = 1 eV on Pu)", "program": "dft", "known_error": "Our tests don't give its error for the magnetic order of a compound of Np or Pu, and it can choose the wrong order, or give one to a crystal that really has none."}, "notes": ["The moments are spins alone, and a site's is that within a sphere whose radius is about 0.4 of its atom's shortest bond.", "The values with spin–orbit coupling rest on a further run, with no atom moved and the spins started along c. All the others leave it out. A small change in an actinide's spin doesn't show that the coupling matters little.", "The moments on plutonium are the spins alone, without the orbital moment, which opposes the spin and is usually as large or larger. The real moments on plutonium, and their order, may be quite different, or they may vanish. With five 5f electrons plutonium's real moment is about 1 μB at most, and with six it is zero, so a larger spin here doesn't mean a larger real moment.", "The ground state's two gaps alone don't show whether spin–orbit coupling has inverted the bands.", "With spin–orbit coupling a gap in r²SCAN+U is usually too narrow, unless the bands are inverted, so it needn't be nearer the real one than the gap without."], "caution": "Some of these results are doubtful; see the notes after them.", "structure": {"cell": {"a": 7.487, "c": 13.605}, "sites": [["Rb", "2b", 0, 0, 0], ["La", "2c", "1/3", "2/3", 0.25], ["Pu", "2d", "2/3", "1/3", 0.25], ["Cl", "12i", 0.0055, 0.3705, 0.136]], "relaxed_in": "r²SCAN+U (U = 1 eV on Pu)", "starting_structure": "a calculated one from the Alexandria database"}, "values": {"magnetic_order": "ferromagnetic", "kind_of_order_is_decided_in_this_method": false, "net_moment_μB_per_formula_unit": 6.0, "magnetisation_T": 0.21, "site_moments_μB": {"La": 0.06, "Pu": 5.43}, "with_spin_orbit": {"sizes_of_spin_moments_μB": {"Pu": 5.25}, "net_spin_moment_μB_per_formula_unit": 5.86}, "without_it_on_the_same_k_points": {"sizes_of_spin_moments_μB": {"Pu": 5.43}, "net_spin_moment_μB_per_formula_unit": 6.0}, "list_of_orders": [{"order": "parallel spins", "energy_meV_per_magnetic_atom": 0}, {"order": "spins opposed in none of the Pu–Pu pairs at 7.49 Å and half at 8.06 Å", "energy_meV_per_magnetic_atom": 0.0}, {"order": "spins opposed in none of the Pu–Pu pairs at 7.49 Å and all at 8.06 Å", "energy_meV_per_magnetic_atom": 0.1}, {"order": "spins opposed in 2/3 of the Pu–Pu pairs at 7.49 Å and 1/3 at 8.06 Å", "energy_meV_per_magnetic_atom": 0.8}]}, "ground_state": {"method": "r²SCAN+U", "program": "dft", "energy_above_hull_meV_per_atom": 49}, "notes_on_the_results": {"notes": ["By their coarse meshes of k-points, the list's energies can be several meV off.", "The lowest calculated mixture of competing phases rests on the fitted energy of Pu, with which that metal's compounds can be off by 1 eV for each of its atoms. Alloys and other metal-rich compounds of Pu are left out in r²SCAN+U, and one of them might lower the mixture.", "The magnetic order is undecided, since the lowest states are too close to rank with confidence. One of them has opposed spins and no net moment, and the values are for another. The spins lie 7.5 Å or more apart and hardly couple, so they would be paramagnetic at all but the lowest temperatures.", "This is the lowest state found from six collinear starts. The list's distances and energies, per Pu, are from rougher runs with fewer k-points, on the structure relaxed from parallel spins. The list leaves out further states, from +0.8 up.", "The electrons with a U may settle in several states, and this is the lowest that a search found in this cell."]}}